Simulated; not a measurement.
{"formula": "KPb2Br5", "space_group": "I4/mcm", "property": "surface energy and band edges", "of": {"face": "(1 0 1)", "termination": "half a plane of Br, with Br at 0.11 Å and Pb at 1.17 Å beneath it as cut"}, "method": {"name": "r²SCAN+rVV10 on a slab, with HSE06 for the band edges that are marked so", "program": "dft", "known_error": "In our tests on ten faces, ionisation energies were on average 0.4 eV off in HSE06 and 0.8 in r²SCAN, and up to 1.1 and 1.7 too low (MgO), and seven faces' affinities 0.3 and 0.4 eV off on average, and up to 0.9 and 1.2; the surface energy is untested."}, "notes": ["The cut leaves half of one plane on each side, and a face that ends in a whole plane can have very different values.", "The cut breaks 8.8 Pb–Br (3.13 to 3.32 Å) and 7.3 K–Br (3.51 to 3.53 Å) bonds per nm², for the two new faces together.", "The slab is bare and stoichiometric. A learned potential (PET-OMat) chose its cut and starting positions, from which r²SCAN+rVV10 relaxed it, with its middle held. A reconstruction may have been missed.", "The remaining notes are on the crystal's structure and ground state.", "Without spin–orbit coupling, the gap in r²SCAN+rVV10 of a halide of Tl or Pb is typically about 10% too narrow.", "With spin–orbit coupling a gap in r²SCAN+rVV10 is usually too narrow, so it needn't be nearer the real one than the gap without."], "values": {"surface_energy_J_per_m2": 0.26, "ionisation_energy_eV": 6.74, "electron_affinity_eV": 3.43, "ionisation_energy_hse06_eV": 7.06, "electron_affinity_hse06_eV": 3.28, "gap_at_face_eV": 3.31, "tensile_surface_stress_averaged_over_directions_N_per_m": 0.2, "outer_atoms_move_out_from_slab_middle_A": {"Br": 0.06}}, "structure": {"cell": {"a": 8.353, "c": 14.127}, "sites": [["K", "4a", 0, 0, 0.25], ["Pb", "8h", 0.1622, 0.6622, 0], ["Br", "4c", 0, 0, 0], ["Br", "16l", 0.156, 0.656, 0.3596]], "relaxed_in": "r²SCAN+rVV10", "starting_structure": "a calculated one from the Materials Cloud three-dimensional crystals database, as copied in the data set Massive Atomic Diversity", "slab": {"atoms": 96, "thickness_A": 21.6, "surface_cell": {"a": 9.21, "b": 14.98, "gamma": 96.2}}}, "ground_state": {"method": "r²SCAN+rVV10", "program": "dft", "energy_above_hull_meV_per_atom": 0, "magnetic_order": "none"}, "notes_on_the_results": {"notes": ["The values leave out spin–orbit coupling, which takes the crystal's gap from 3.31 to 2.72 eV, and can move both band edges."]}, "run_times": {"this_property": ["The learned potential PET-OMat, first guess at the structure, which DFT may not use (16 atoms): 10 s on 4 vCPUs (AMD EPYC).", "The learned potential PET-OMat, screening and relaxations of candidate slabs, 3 runs (at most 128 atoms): from 1.7 min (1 face) to 12 min (13 faces) on 16 vCPUs (AMD EPYC), summing to 16 min.", "r²SCAN+rVV10 relaxation in a fixed cell, 8 runs (4 k-points, cell with vacuum): from 21 s (48 atoms, 4 steps) to 98 s (96 atoms, 6 steps) on 16 vCPUs (AMD EPYC), summing to 7.9 min.", "r²SCAN+rVV10 single point, 12 runs: from 11 s (32 atoms, 9 k-points, cell with vacuum) to 56 s (96 atoms, 6 k-points, cell with vacuum) on 16 vCPUs (AMD EPYC), summing to 5.5 min.", "r²SCAN+rVV10 single point, 3 runs: from 13 s (16 atoms, 36 k-points) to 30 s (32 atoms, 4 k-points, cell with vacuum) on 4 vCPUs (AMD EPYC), summing to 61 s.", "r²SCAN+rVV10 single point with band energies, 4 runs (cell with vacuum): from 27 s (48 atoms, 9 k-points, bands at 11 k-points) to 2.7 min (96 atoms, 6 k-points, bands at 14 k-points) on 16 vCPUs (AMD EPYC), summing to 6.8 min.", "r²SCAN+rVV10 single point with band energies (16 atoms, 16 k-points, bands at 1 k-point): 8 s on 4 vCPUs (AMD EPYC).", "HSE06 single point with band energies (16 atoms, 16 k-points, bands at 1 k-point): 18 s on 16 vCPUs (AMD EPYC).", "HSE06 single point, 4 runs (cell with vacuum): from 55 s (32 atoms, 4 k-points) to 2.5 min (48 atoms, 4 k-points) on 16 vCPUs (AMD EPYC), summing to 7.5 min.", "Together these used 12 vCPU-hours.", "These runs were for 4 cuts of its faces together."]}}